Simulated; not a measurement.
{"formula": "C", "space_group": "P6_3/mmc", "property": "dilute substitutional solute", "of": {"solute": "Cu"}, "method": {"name": "r²SCAN+rVV10 supercell, relaxed in a fixed cell and corrected for its strain", "program": "dft", "known_error": "In pure non-magnetic metals, plain r²SCAN missed 22 measured heats of solution by 0.13 eV on average and up to 0.5, 32 changes of volume by 0.6 Å³ and up to 3.8, with transition metals' the worst, and 18 bindings with a vacancy by 0.07 eV and up to 0.2, and all three heats at saturation were 0.3 to 0.7 eV too high."}, "notes": ["One atom of Cu took the place of one of C in a supercell of 80 atoms that repeats every 9.3 Å, and the atoms were relaxed in the fixed cell. Each of two unlike sites was calculated.", "No site between the atoms was calculated. Each relaxation kept its starting symmetry, so a lower form with less would have been missed. Zero-point motion and the entropy of vibrations are left out.", "An element's sites are numbered in the order in which the structure lists them."], "caution": "Some of these results are doubtful; see the notes after them.", "structure": {"cell": {"a": 2.455, "c": 6.679}, "sites": [["C", "2b", 0, 0, 0.25], ["C", "2c", "1/3", "2/3", 0.25]], "relaxed_in": "r²SCAN+rVV10", "starting_structure": "a measured one from the Crystallography Open Database"}, "values": {"heat_of_solution_from_its_element_eV": null, "heat_of_solution_at_saturation_eV": null, "change_of_volume_Å3_per_solute_atom": null, "strongest_binding_with_a_neighbouring_vacancy_eV": null}, "ground_state": {"method": "r²SCAN+rVV10", "program": "dft", "energy_above_hull_meV_per_atom": 0, "magnetic_order": "none"}, "notes_on_the_results": {"notes": ["With the Cu on C2, a check fails. Of the 26 atoms over 5.0 Å away, it moves 26 by more than the 0.5 Å that is allowed. The largest such move is C's 0.75 Å, so the supercell may be too small for it, or the crystal unstable. So the numbers below are only as calculated, and none counts as a value.", "Its heat of solution on C1 is 7.42 eV, counted from fcc Cu (space group Fm-3m). It would be 7.42 eV on C2. None of the compounds of Cu that were calculated would form first, so the heat at saturation is the same. The higher that is, the less dissolves.", "Relaxing moves the nearest atoms: 3 C by 0.01 to 0.15 Å outwards. By the cell's stress and the host's bulk modulus, each atom of Cu would swell the crystal by 3.9 Å³, or 44% of a mean atom's volume. For the fixed cell's strain, 0.01 eV has been taken off its energy there. The Cu has a moment of 0.15 μB. A real solute's may fluctuate or be screened, which this calculation can't show, and its size and heat depend on it.", "Its binding energy with a vacancy of C2 at 1.42 Å is 9.20 eV, so they attract. There the Cu moves 0.68 Å towards the empty site, which is 48% of the way. That is counted from the solute and the vacancy in cells of their own, with every cell corrected for its strain.", "Only the neutral solute was calculated. The host's bands only touch or overlap slightly, so the real crystal may have a gap, and a charged solute may then cost less.", "The remaining notes are on the crystal's structure and ground state.", "The ground state's bands, in r²SCAN+rVV10, touch or overlap only slightly, and that functional can close a real gap."]}, "run_times": {"this_property": ["Choice of a supercell: 2 s on 16 vCPUs (Intel Xeon).", "r²SCAN+rVV10 single point, 12 runs: from 12 s (4 atoms, 4,800 k-points) to 7.1 min (80 atoms, 240 k-points, spin-polarised) on 16 vCPUs (AMD EPYC), summing to 29 min.", "r²SCAN+rVV10 relaxation in a fixed cell, 10 runs (3×3×3 k-mesh): from 38 s (80 atoms, 7 steps) to 2.4 min (80 atoms, 23 steps) on 16 vCPUs (AMD EPYC), summing to 14 min.", "Together these used 11 vCPU-hours.", "Its runs, timed or not, include those on the perfect crystal, but not any shared ones behind its elements' energies and its competing phases."]}}